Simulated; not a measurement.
{"formula": "BaInF5", "space_group": "P2_1/c", "property": "elastic stiffness", "method": {"name": "r²SCAN, from the stresses under strains of about 1% with the atoms relaxed, at 0 K", "program": "dft", "known_error": "In our tests of r²SCAN on semiconductors and insulators without moments, the bulk modulus was typically 6% from the measured one (167 crystals), and the shear modulus 4%, mostly too high (57)."}, "notes": ["The constants are the independent ones, in Voigt's notation, with x along a and y in the plane of a and b.", "The first three moduli are a polycrystal's, as Hill's means of Reuss's and Voigt's bounds, and they give the sound speeds and the Debye temperature. The hydrostatic bulk modulus is a single crystal's, in the limit of zero pressure. The minimum conductivity is Cahill's estimate of what vibrations alone would carry in the same solid fully disordered, at high temperature, and isn't the crystal's.", "An elastically stable crystal can still have unstable vibrations.", "The remaining notes are on the crystal's structure and ground state.", "The gap of a halide in r²SCAN is typically 25 to 35% too narrow, by our tests."], "caution": "The crystal's structure or ground state is in some doubt; see the notes after the results.", "values": {"bulk_modulus_GPa": 47.2, "shear_modulus_GPa": 21.6, "young_modulus_GPa": 56.3, "poisson_ratio": 0.3, "elastically_stable": true, "elastic_constants_GPa": {"C11": 107, "C12": 25.3, "C13": 24.7, "C22": 84.1, "C23": 21.0, "C33": 93.9, "C44": 13.2, "C55": 13.9, "C66": 20.2, "C15": 2.6, "C25": -2.6, "C35": -0.7, "C46": -0.9}, "density_g_per_cm3": 5.07, "hydrostatic_bulk_modulus_GPa": 46.9, "bulk_modulus_bounds_GPa": [46.9, 47.5], "shear_modulus_bounds_GPa": [19.5, 23.7], "universal_anisotropy_index": 1.1, "bulk_over_shear_modulus": 2.18, "young_moduli_along_x_y_z_GPa": [94.8, 74.9, 85.2], "linear_compressibilities_along_x_y_z_per_TPa": [5.65, 8.4, 7.29], "longitudinal_sound_speed_km_per_s": 3.87, "transverse_sound_speed_km_per_s": 2.06, "mean_sound_speed_km_per_s": 2.31, "debye_temperature_K": 271, "minimum_lattice_thermal_conductivity_W_per_m_K": 0.69}, "structure": {"cell": {"a": 7.588, "b": 7.707, "c": 15.619, "beta": 95.66}, "sites": [["Ba", "4e", 0.003, 0.1484, 0.363], ["Ba", "4e", 0.303, 0.6547, 0.4131], ["In", "4e", 0.1923, 0.1806, 0.1247], ["In", "4e", 0.4947, 0.1196, 0.3378], ["F", "4e", 0.0073, 0.5165, 0.604], ["F", "4e", 0.0243, 0.2006, 0.705], ["F", "4e", 0.0392, 0.1705, 0.5357], ["F", "4e", 0.3107, 0.6588, 0.2428], ["F", "4e", 0.3102, 0.5022, 0.907], ["F", "4e", 0.3109, 0.6999, 0.0693], ["F", "4e", 0.3165, 0.0455, 0.2301], ["F", "4e", 0.3314, 0.1707, 0.8487], ["F", "4e", 0.3555, 0.0804, 0.0401], ["F", "4e", 0.3984, 0.1386, 0.6499]], "relaxed_in": "r²SCAN", "starting_structure": "a calculated one from the Materials Project"}, "ground_state": {"method": "r²SCAN", "program": "dft", "energy_above_hull_meV_per_atom": 21, "magnetic_order": "none"}, "notes_on_the_results": {"notes": ["The remaining notes are on the crystal's structure and ground state.", "Learned potentials relaxed some other structures of this formula and put them higher, and DFT didn't calculate them, so one may still be lower."]}, "run_times": {"this_property": ["r²SCAN relaxation in a fixed cell for the elastic constants, 5 runs (56 atoms, 24 k-points): from 90 s to 2.6 min (both of those: 5 steps) on 4 vCPUs, summing to 9.4 min.", "r²SCAN relaxation in a fixed cell for the elastic constants, 3 runs (56 atoms, 24 k-points, 6 steps): 43 s to 2.2 min each on 16 vCPUs, summing to 4.1 min.", "r²SCAN relaxation in a fixed cell for the elastic constants (56 atoms, 24 k-points, 6 steps): 5 s on one H100 GPU.", "Together these used 1.7 vCPU-hours and 5 s of an H100."]}}